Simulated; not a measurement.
{"formula": "Ca2HfSnO6", "space_group": "P2_1/c", "property": "phonon spectrum", "method": {"name": "harmonic phonons by finite displacements in r²SCAN", "program": "The DFT code for the forces and phonopy 4.13 for the interpolation, with our own scripts for the force constants and sums", "known_error": "In our tests of r²SCAN on insulators without moments, the highest optical frequency at Γ, without any longitudinal shift, was typically 1.3% from the measured one (91 crystals) and the entropy at 298 K 1.2% (62), with nine in ten within about 6 and 4%, but one soft polar mode was 30% too low."}, "notes": ["The force constants are from frozen waves at 8 distinct wavevectors, on a superlattice that is at least 11 Å across.", "The LO–TO splitting is from Born charges and ε∞ found by perturbation theory with r²SCAN.", "The sums over the modes are given whether or not the crystal survives to each temperature, and leave out anharmonicity and thermal expansion.", "An instability between the calculated wavevectors could be missed, as could a weak one to a uniform strain.", "The Debye temperature is that of a Debye spectrum with the same mean frequency, and can lie far from the usual one, which rests on the sound waves.", "The dispersion's lines are in the reciprocal axes of the conventional cell, and run from Γ up to the wave that doubles the primitive cell. A point with * is interpolated, which is least sure for the lowest branches, and can make a real mode imaginary. At ζ = 0 the longitudinal modes have their shift for that direction.", "Wavevectors q are in the reciprocal axes of the conventional cell.", "The values leave out spin–orbit coupling.", "The remaining notes are on the crystal's structure and ground state.", "The gap in r²SCAN is typically 20 to 30% too narrow, by our tests."], "structure": {"cell": {"a": 5.535, "b": 5.707, "c": 9.663, "beta": 124.79}, "sites": [["Ca", "4e", 0.2644, 0.051, 0.751], ["Hf", "2a", 0, 0, 0], ["Sn", "2d", 0.5, 0, 0.5], ["O", "4e", 0.1489, 0.0371, 0.2511], ["O", "4e", 0.2548, 0.7017, 0.0545], ["O", "4e", 0.3551, 0.2023, 0.053]], "relaxed_in": "r²SCAN", "starting_structure": "a calculated one from the Alexandria database"}, "values": {"has_imaginary_modes": false, "highest_frequency_cm-1": 766, "optical_frequencies_at_gamma_cm-1": [93, 100, 130, 130, 131, 151, 157, 168, 171, 182, 183, 189, 190, 190, 207, 209, 213, 213, 216, 228, 238, 243, 260, 262, 263, 269, 281, 287, 288, 309, 309, 339, 345, 349, 351, 352, 357, 373, 405, 411, 429, 433, 439, 471, 478, 551, 555, 560, 561, 567, 580, 583, 590, 602, 712, 750, 765], "frequencies_at_zone_boundary_cm-1": {"q = (0, 0, 1/2)": [70, 70, 75, 75, 122, 122, 131, 131, 152, 152, 171, 171, 180, 180, 185, 185, 195, 195, 209, 209, 223, 223, 238, 238, 260, 260, 268, 268, 280, 280, 295, 295, 302, 302, 341, 341, 352, 352, 360, 360, 417, 417, 424, 424, 455, 455, 466, 466, 555, 555, 557, 557, 576, 576, 595, 595, 715, 715, 761, 761], "q = (1/2, 1/2, 1/2)": [83, 83, 90, 90, 122, 122, 131, 131, 135, 135, 152, 152, 160, 160, 185, 185, 197, 197, 215, 215, 222, 222, 246, 246, 251, 251, 254, 254, 295, 295, 313, 313, 315, 315, 358, 358, 366, 366, 377, 377, 386, 386, 398, 398, 473, 473, 481, 481, 554, 554, 562, 562, 579, 579, 585, 585, 720, 720, 747, 747], "q = (0, 1/2, 1/2)": [92, 92, 110, 110, 110, 110, 125, 125, 134, 134, 156, 156, 187, 187, 198, 198, 205, 205, 219, 219, 221, 221, 239, 239, 253, 253, 271, 271, 272, 272, 298, 298, 311, 311, 345, 345, 367, 367, 382, 382, 393, 393, 408, 408, 457, 457, 474, 474, 510, 510, 524, 524, 608, 608, 617, 617, 724, 724, 762, 762], "q = (1/2, 0, 1/2)": [93, 93, 99, 99, 114, 114, 131, 131, 139, 139, 144, 144, 174, 174, 194, 194, 211, 211, 215, 215, 217, 217, 241, 241, 243, 243, 257, 257, 284, 284, 293, 293, 327, 327, 336, 336, 354, 354, 378, 378, 395, 395, 398, 398, 473, 473, 490, 490, 511, 511, 555, 555, 576, 576, 611, 611, 724, 724, 759, 759], "q = (1/2, 0, 0)": [94, 96, 102, 112, 115, 119, 120, 124, 127, 135, 148, 156, 174, 175, 195, 197, 199, 203, 216, 219, 220, 230, 232, 235, 244, 249, 251, 264, 265, 284, 297, 306, 307, 326, 342, 351, 355, 360, 371, 374, 392, 392, 401, 406, 472, 473, 490, 495, 498, 511, 514, 521, 600, 606, 608, 620, 723, 724, 762, 763], "q = (0, 1/2, 0)": [94, 94, 100, 100, 115, 115, 135, 135, 146, 146, 164, 164, 174, 174, 182, 182, 184, 184, 214, 214, 232, 232, 239, 239, 251, 251, 275, 275, 284, 284, 308, 308, 316, 316, 332, 332, 356, 356, 383, 383, 398, 398, 413, 413, 447, 447, 480, 480, 522, 522, 558, 558, 574, 574, 618, 618, 726, 726, 758, 758], "q = (1/2, 1/2, 0)": [104, 104, 107, 107, 116, 116, 133, 133, 135, 135, 144, 144, 165, 165, 172, 172, 201, 201, 204, 204, 224, 224, 231, 231, 268, 268, 273, 273, 297, 297, 310, 310, 329, 329, 337, 337, 368, 368, 374, 374, 388, 388, 396, 396, 476, 476, 478, 478, 524, 524, 572, 572, 578, 578, 596, 596, 725, 725, 749, 749]}, "dispersion_cm-1": {"(ζ, 0, 0)": {"ζ = 0": [0, 0, 0, 94, 103, 130, 131, 131, 151, 163, 168, 171, 182, 183, 189, 190, 194, 207, 212, 213, 216, 228, 238, 243, 244, 261, 262, 267, 277, 287, 288, 288, 309, 309, 339, 347, 351, 352, 357, 363, 405, 411, 429, 433, 439, 471, 478, 482, 551, 555, 560, 561, 569, 580, 588, 590, 712, 723, 750, 765], "ζ = 1/4*": [67, 70, 92, 107, 109, 121, 129, 139, 144, 146, 153, 156, 162, 179, 189, 192, 193, 200, 209, 216, 225, 226, 240, 246, 250, 260, 263, 268, 277, 278, 281, 304, 308, 318, 339, 343, 351, 357, 367, 368, 399, 401, 410, 420, 456, 476, 484, 489, 522, 529, 536, 537, 590, 594, 597, 607, 722, 724, 752, 766], "ζ = 1/2": [94, 96, 102, 112, 115, 119, 120, 124, 127, 135, 148, 156, 174, 175, 195, 197, 199, 203, 216, 219, 220, 230, 232, 235, 244, 249, 251, 264, 265, 284, 297, 306, 307, 326, 342, 351, 355, 360, 371, 374, 392, 392, 401, 406, 472, 473, 490, 495, 498, 511, 514, 521, 600, 606, 608, 620, 723, 724, 762, 763]}, "(0, ζ, 0)": {"ζ = 0": [0, 0, 0, 94, 100, 130, 130, 135, 151, 157, 168, 171, 182, 183, 189, 190, 197, 207, 209, 213, 216, 216, 228, 243, 243, 261, 263, 264, 269, 281, 288, 307, 309, 339, 345, 349, 351, 352, 357, 373, 396, 411, 429, 433, 434, 439, 471, 491, 551, 555, 560, 561, 567, 583, 589, 602, 712, 728, 750, 765], "ζ = 1/4*": [56, 57, 96, 106, 108, 122, 133, 137, 145, 149, 154, 163, 173, 179, 180, 186, 192, 203, 210, 215, 221, 223, 235, 240, 252, 259, 268, 274, 279, 288, 289, 306, 311, 333, 335, 342, 352, 354, 364, 384, 392, 404, 424, 428, 438, 443, 474, 488, 536, 537, 554, 564, 567, 581, 606, 613, 719, 726, 751, 766], "ζ = 1/2": [94, 94, 100, 100, 115, 115, 135, 135, 146, 146, 164, 164, 174, 174, 182, 182, 184, 184, 214, 214, 232, 232, 239, 239, 251, 251, 275, 275, 284, 284, 308, 308, 316, 316, 332, 332, 356, 356, 383, 383, 398, 398, 413, 413, 447, 447, 480, 480, 522, 522, 558, 558, 574, 574, 618, 618, 726, 726, 758, 758]}, "(0, 0, ζ)": {"ζ = 0": [0, 0, 0, 94, 106, 130, 131, 138, 151, 168, 171, 174, 182, 183, 189, 190, 190, 207, 212, 213, 216, 228, 238, 243, 249, 261, 262, 268, 276, 285, 287, 288, 309, 309, 339, 349, 351, 352, 357, 373, 405, 411, 429, 433, 439, 457, 471, 478, 551, 555, 560, 561, 569, 580, 590, 602, 712, 717, 750, 765], "ζ = 1/4*": [38, 41, 71, 89, 98, 125, 135, 141, 143, 165, 170, 178, 182, 185, 188, 188, 191, 193, 207, 211, 219, 226, 237, 249, 255, 261, 266, 269, 277, 279, 288, 289, 307, 308, 342, 345, 348, 352, 356, 370, 410, 411, 425, 434, 441, 459, 466, 475, 552, 555, 559, 559, 571, 579, 590, 600, 713, 716, 754, 765], "ζ = 1/2": [70, 70, 75, 75, 122, 122, 131, 131, 152, 152, 171, 171, 180, 180, 185, 185, 195, 195, 209, 209, 223, 223, 238, 238, 260, 260, 268, 268, 280, 280, 295, 295, 302, 302, 341, 341, 352, 352, 360, 360, 417, 417, 424, 424, 455, 455, 466, 466, 555, 555, 557, 557, 576, 576, 595, 595, 715, 715, 761, 761]}}, "density_of_states": {"bin_width_cm-1": 40, "percent_of_modes": [0, 1, 8, 10, 10, 10, 9, 8, 7, 7, 4, 5, 3, 5, 5, 2, 0, 0, 5, 1]}, "mean_frequency_cm-1": 332, "mean_frequency_by_element_cm-1": {"Ca": 211, "Hf": 166, "Sn": 221, "O": 418}, "debye_temperature_of_the_mean_frequency_K": 636, "widest_gap_cm-1": 92, "branch_groups": [{"branches": 56, "range_cm-1": [0, 620], "kinetic_energy_percent": {"O": 57, "Ca": 21, "Hf": 11, "Sn": 11}}, {"branches": 2, "range_cm-1": [712, 729], "kinetic_energy_percent": {"O": 96}}, {"branches": 2, "range_cm-1": [747, 766], "kinetic_energy_percent": {"O": 97}}], "zero_point_energy_meV_per_atom": 61.7, "vibrational_free_energy_meV_per_atom": {"50 K": 62, "100 K": 60, "200 K": 51, "298 K": 34, "600 K": -56, "1000 K": -230}, "vibrational_entropy_J_per_K_mol_atoms": {"50 K": 1.0, "100 K": 4.6, "200 K": 13.1, "298 K": 20.3, "600 K": 35.5, "1000 K": 47.8}, "isochoric_heat_capacity_J_per_K_mol_atoms": {"50 K": 2.7, "100 K": 8.4, "200 K": 16.0, "298 K": 19.8, "600 K": 23.4, "1000 K": 24.3}, "isochoric_specific_heat_at_298_K_J_per_g_K": 0.417, "mean_on_site_force_constant_N_per_m": {"Ca": 122, "Hf": 388, "Sn": 435, "O": 193}, "rms_displacement_along_one_axis_at_298_K_Å": {"Ca": 0.082, "Hf": 0.055, "Sn": 0.053, "O": 0.081}, "rms_displacement_along_one_axis_at_0_K_Å": {"Ca": 0.048, "Hf": 0.027, "Sn": 0.029, "O": 0.056}, "rms_displacement_by_axis_at_298_K_Å": {"Ca": {"a": 0.08, "b": 0.078, "c": 0.086}, "Hf": {"a": 0.056, "b": 0.054, "c": 0.056}, "Sn": {"a": 0.053, "b": 0.052, "c": 0.052}, "O": {"a": 0.079, "b": 0.08, "c": 0.082}}}, "ground_state": {"method": "r²SCAN", "program": "dft", "energy_above_hull_meV_per_atom": 0, "magnetic_order": "none"}, "notes_on_the_results": {"notes": ["The optical frequencies at Γ are without the shift of the longitudinal modes, which takes none above the highest.", "The zone's boundary is listed only where a wave doubles the cell. The softest mode there has 46% of its kinetic energy on Hf, 22% on Sn, 19% on O and 13% on Ca, and moves the atoms mostly along a."]}, "run_times": {"this_property": ["r²SCAN single point, 37 runs (20 atoms, 32 k-points): 12 to 24 s each on 4 vCPUs (AMD EPYC), summing to 12 min.", "r²SCAN single point, 108 runs (40 atoms, 16 k-points): 10 to 19 s each on 16 vCPUs, summing to 24 min.", "r²SCAN DFPT permittivity and Born charges with their ground state (20 atoms, 36 k-points, further k-points of its own for the field's response): 25 s on 16 vCPUs (AMD EPYC).", "phonopy, phonon spectrum and thermal properties from given force constants (20 atoms): 5 s on 4 vCPUs (AMD EPYC).", "phonopy, phonon density of states from given force constants (20 atoms): 2 s on 4 vCPUs (AMD EPYC).", "phonopy, phonon dispersion from given force constants (20 atoms): 2 s on 4 vCPUs (AMD EPYC).", "Together these used 7.4 vCPU-hours."]}}